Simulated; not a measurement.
{"formula": "Na2CaThF8", "space_group": "I-4m2", "property": "refractive index and optical absorption", "method": {"name": "r²SCAN by independent particles, moved to HSE06's gap, without excitons, local fields, phonons or spin–orbit coupling", "program": "dft", "known_error": "In our tests on 54 crystals with direct gaps over 1.2 eV, it missed the refractive index measured below the gap by 3% on average, while Abbe numbers were about a quarter too high, and absorption near the edge was often only half the measured."}, "notes": ["The onsets rest on HSE06's gap, which is too narrow in such halides, and leave out excitons, which lower a real edge and so take back part of that error. In our tests on five, that gap lay from 1.5 eV under the measured edge of absorption to 0.3 above it.", "The remaining notes are on the crystal's structure and ground state.", "The gap of a halide in r²SCAN is typically 25 to 35% too narrow, by our tests."], "structure": {"cell": {"a": 5.511, "c": 10.996}, "sites": [["Na", "2a", 0, 0, 0], ["Na", "2c", 0, 0.5, 0.25], ["Ca", "2b", 0, 0, 0.5], ["Th", "2d", 0, 0.5, 0.75], ["F", "16j", 0.2377, 0.2523, 0.6264]], "relaxed_in": "r²SCAN", "starting_structure": "a calculated one from the Alexandria database"}, "values": {"refractive_index_at_long_wavelengths": 1.47, "electronic_permittivity": 2.15, "refractive_index_at_589_nm": 1.47, "refractive_index_at_589_nm_by_polarisation": {"across c": 1.47, "along c": 1.48}, "birefringence_at_long_wavelengths": 0.005, "birefringence_at_589_nm": 0.005, "abbe_number": 93, "onset_of_direct_absorption_at_1_per_μm_eV": 9.38, "onset_above_band_gap_eV": 0.23, "onset_of_direct_absorption_at_10_per_μm_eV": 9.53, "direct_absorption_at_589_nm_per_μm": 0, "efficiency_of_an_ideal_solar_cell_0.5_μm_thick_by_direct_absorption_percent": 0.0}, "ground_state": {"method": "r²SCAN", "program": "dft", "energy_above_hull_meV_per_atom": 6, "magnetic_order": "none"}, "notes_on_the_results": {"notes": ["Every transition is moved up by 1.44 eV, which makes the least direct gap 9.15 eV, as in HSE06. That is also its band gap.", "The transition across r²SCAN's least direct gap, at Γ, is forbidden or nearly so: its Kane energy 2|p|²/m is under 0.01 eV. The first transition at that point whose mean Kane energy is 1 eV or more lies 0.38 eV higher.", "The polarisations' onsets lie close together: their spread, from where one reaches 1 per μm to where all do, is 0.05 eV.", "Up to 16 eV, the mean ε₂, smoothed by 0.1 eV, has peaks of 1.4 at 10.0 eV, 2.8 at 12.0 eV, 2.8 at 12.8 eV and 2.2 at 14.9 eV."]}, "run_times": {"this_property": ["HSE06 single point with band energies (12 atoms, 32 k-points, bands at 4 k-points): 12 s on 16 vCPUs (Intel Xeon).", "r²SCAN single point with independent-particle optics (12 atoms, 5×5×5 k-mesh, 109 bands, k·p interpolation between the k-points): 69 s on 4 vCPUs (Intel Xeon).", "r²SCAN single point with independent-particle optics (12 atoms, 5×5×5 k-mesh, 1 k-point for the optics, 47 empty bands): 16 s on 4 vCPUs (Intel Xeon).", "Together these used 8.9 vCPU-minutes."]}}